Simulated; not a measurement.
{"formula": "KNaAgF6", "space_group": "C2", "property": "magnetic ground state among collinear orders", "method": {"name": "r²SCAN", "program": "dft", "known_error": "On insulators without a U in our tests, it told rightly whether a magnet has a net moment or is an antiferromagnet in 124 of 135, missed measured ordered moments by 0.4 μB on average, and gave an order to 9 of 22 that really have none. Its competing phases and elements may have used any of our builds. Put on one zero, their energies agreed within 0.13 meV per atom in nine of ten, but about one magnetic run in fifty ended in another state."}, "notes": ["The moments are spins alone, and a site's is that within a sphere whose radius is about 0.4 of its atom's shortest bond.", "A label such as F2 counts that element's sites, in the structure's order."], "caution": "Some of these results are doubtful; see the notes after them.", "values": {"magnetic_order": "ferromagnetic", "kind_of_order_is_decided_in_this_method": false, "net_moment_μB_per_formula_unit": 1.0, "magnetisation_T": 0.075, "site_moments_μB": {"Ag": 0.38, "F2": 0.03, "F3": 0.24}, "list_of_orders": [{"order": "spins opposed in all of the Ag–Ag pairs at 5.52 Å and none at 5.62 Å", "energy_meV_per_magnetic_atom": -0.1}, {"order": "spins opposed in none of the Ag–Ag pairs at 5.52 Å and half at 5.62 Å", "energy_meV_per_magnetic_atom": -0.1}, {"order": "spins opposed in all of the Ag–Ag pairs at 5.52 Å and half at 5.62 Å", "energy_meV_per_magnetic_atom": 0.0}, {"order": "spins opposed in all of the Ag–Ag pairs at 5.52 Å and all at 5.62 Å", "energy_meV_per_magnetic_atom": 0.0}, {"order": "parallel spins", "energy_meV_per_magnetic_atom": 0}]}, "structure": {"cell": {"a": 5.839, "b": 9.609, "c": 5.521, "beta": 90.99}, "sites": [["K", "2a", 0, 0, 0], ["Na", "2b", 0, 0.6764, 0.5], ["Ag", "2b", 0, 0.3342, 0.5], ["F", "4c", 0.1388, 0.4793, 0.693], ["F", "4c", 0.1516, 0.1934, 0.6927], ["F", "4c", 0.2112, 0.8254, 0.7196]], "relaxed_in": "r²SCAN", "starting_structure": "a calculated one from the Alexandria database"}, "ground_state": {"method": "r²SCAN", "program": "dft", "energy_above_hull_meV_per_atom": 25}, "notes_on_the_results": {"notes": ["By their coarse meshes of k-points, the list's energies can be several meV off.", "The lowest orders that were compared lie within 1 meV per magnetic atom of each other, so in this method the crystal would order only below about 10 K, if at all, unless other pairs of spins couple more strongly.", "The magnetic order is undecided, since the lowest states are too close to rank with confidence. One of them has opposed spins and no net moment, and the values are for another.", "No state is clearly lower than this one, of those found from seven collinear starts. The list's distances and energies, per Ag, are from rougher runs with fewer k-points, on the structure relaxed from parallel spins. With the full k-points, and relaxed only where that promised a gain, the best other state lies 0.1 meV per Ag lower. That is so slight that parallel spins are shown by convention. The list leaves out further states, from 0.0 up.", "Without a U, the gap in r²SCAN of a compound with moments on an open d shell can be several times too narrow."]}}